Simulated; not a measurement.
{"formula": "Mg3MoN4", "space_group": "Pmn2_1", "property": "point defect", "of": {"defect": "Mo on Mg's site", "site": ["Mg", "4b", 0.2476, 0.3309, 0.4993]}, "method": {"name": "r²SCAN supercell at one k-point, searched from several starting structures in PBEsol, relaxed in VASP, given its energies by single points in our DFT code, corrected for its size, and set against HSE06's band edges", "program": "VASP 6.6.1 for the supercells' structures, with our DFT code for their energies, our DFT code for the band edges and the permittivity, and pydefect 0.10.1 for the correction", "known_error": "This sort of defect wasn't checked systematically, but donors' levels deeper than 0.1 eV were 0.4 eV from measured ones on average, and anion vacancies' 0.6 eV; formation energies were 0.5 eV off for Schottky and Frenkel pairs, nearly all in halides, and a like calculation of neutral oxygen vacancies was 0.8 eV off. All those tests but the oxygen vacancies' had VASP's energies for the supercells, and not our DFT code's. The cells weren't relaxed again in our DFT code, which would usually change the energies only slightly. A capture's relaxation and emission peak are more sensitive to that."}, "notes": ["The remaining notes are on the crystal's structure and ground state.", "The gap in r²SCAN is typically 20 to 30% too narrow, by our tests."], "caution": "Some of these results are doubtful; see the notes after them.", "structure": {"cell": {"a": 6.726, "b": 5.816, "c": 5.229}, "sites": [["Mg", "2a", 0, 0.1612, 0], ["Mg", "4b", 0.2476, 0.3309, 0.4993], ["Mo", "2a", 0, 0.8293, 0.4906], ["N", "2a", 0, 0.1351, 0.5969], ["N", "2a", 0, 0.8266, 0.1381], ["N", "4b", 0.2305, 0.6774, 0.5976]], "relaxed_in": "r²SCAN", "starting_structure": "a calculated one from the Materials Project"}, "values": {"host_band_gap_eV": 4.25, "stable_charges": [4, 3, 2, 1, 0, -1], "transition_levels": [{"charges": "+4/+3", "above_valence_band_eV": 0.81, "below_conduction_band_eV": 3.45}, {"charges": "+3/+2", "above_valence_band_eV": 1.45, "below_conduction_band_eV": 2.81}, {"charges": "+2/+1", "above_valence_band_eV": 2.17, "below_conduction_band_eV": 2.09}, {"charges": "+1/0", "above_valence_band_eV": 2.99, "below_conduction_band_eV": 1.26}, {"charges": "0/-1", "above_valence_band_eV": 3.82, "below_conduction_band_eV": 0.43}], "formation_energy_with_fermi_level_at_valence_band_top_eV": {"+4": -3.28, "+3": -2.48, "+2": -1.03, "+1": 1.14, "0": 4.13, "-1": 7.95, "-2": 12.23}, "formation_energy_with_fermi_level_in_mid_gap_eV": 3.22, "growth_for_these_energies": {"chemical_potentials_from_elements_at_0_K_eV": {"Mo": -1.4, "Mg": -0.87}, "in_equilibrium_with": ["solid Mg₃N₂ from the Materials Project", "solid MgMoN₂ from the Materials Project"]}, "unpaired_electrons": {"+4": 0, "+3": 1, "+2": 2, "+1": 1, "0": 0, "-1": null}, "capture_of_a_carrier": {"charge_before": 1, "captures": "hole", "zero_phonon_line_eV": 2.17, "relaxation_energy_eV": 0.73, "mean_phonon_energy_meV": 58, "huang_rhys_factor": 12.4, "classical_barrier_to_nonradiative_capture_eV": 0.71, "emission_peak_if_radiative_eV": 1.44, "emission_width_at_300_K_eV": 0.54}}, "ground_state": {"method": "r²SCAN", "program": "our DFT code", "energy_above_hull_meV_per_atom": 0, "magnetic_order": "none"}, "notes_on_the_results": {"notes": ["Charges from +4 to −2 were calculated, in a supercell of 64 atoms whose images lie 10.3 Å apart. There, at one mean-value k-point, away from Γ, VASP relaxed 31 defect structures with PBEsol, and then, with r²SCAN, the best at each charge that the defect held. A relaxation stops, often at its first step in the second functional, once it is predicted to gain under 4 meV more in the first or 8 meV in the second, and that gain is counted. One that runs out of steps may have up to 50 meV left. The size correction (after Kumagai and Oba) uses a static permittivity of 8.6 to 10.8 by axis. Of two sites it is on the one that is lowest at a charge of +4, by 0.11 eV in PBEsol. Its other charges were started only there, and on another site its levels may differ.", "Aligned by the mean electrostatic potential, HSE06's valence-band top lies 0.54 eV below r²SCAN's, and its conduction-band bottom 0.25 eV above r²SCAN's, whose gap is 3.46 eV with the supercell's settings. Unless it is said below, a deep level stays put while those edges move, so its depth changes by that edge's shift.", "The formation energies and levels are from single points in our DFT code with r²SCAN, at the same k-point, on the structures that VASP relaxed: the perfect cell's and the defect's at charges of +4, +3, +2, +1, 0, −1 and −2. The elements' energies are our DFT code's too, as the chemical potentials are. The structures, the spins, the orbitals that decide which states count and the relaxation that follows a capture are VASP's. So are r²SCAN's own gap and band edges above, and the energy by which the perfect crystal traps a carrier, which therefore compares only roughly with the energies here.", "At a charge of +4, it has 4 N at 1.88 Å, where Mg had 4 N at 2.06 to 2.11 Å. At a charge of +3, with one unpaired electron and 77% of the atoms' spin on one Mo, it has 4 N at 1.92 to 1.95 Å, where Mg had 4 N at 2.06 to 2.11 Å. At a charge of +2, with two unpaired electrons and 79% of the atoms' spin on one Mo, it has 4 N at 1.97 to 2.10 Å, where Mg had 4 N at 2.06 to 2.11 Å. At a charge of +1, with one unpaired electron and 76% of the atoms' spin on one Mo, it has 5 N at 1.96 to 2.37 Å, where Mg had 4 N at 2.06 to 2.11 Å, and lies 0.5 Å off the site. At a charge of 0, it has 3 N at 1.93 to 2.03 Å, where Mg had 4 N at 2.06 to 2.11 Å (of which 1 N is now 2.49 Å away), and lies 0.6 Å off the site.", "By these energies the crystal can't form from N₂ at 1000 K and 1 bar (−1.03 eV for N), so the growth that needs the least of that gas is taken, whether or not it is the best.", "At a charge of +1 the defect can capture a hole from the valence-band top, which frees 2.17 eV. The atoms then move, by 3.0 amu^½ Å in mass-weighted distance, and give 0.73 eV to phonons, so the emission peaks at 1.44 eV. Of that relaxation, 0.16 eV is the correction for the cell's size, mostly for the ions' polarisation beyond it. The motion and its forces are only those within the cell. By the forces that set off that motion, the phonons' mean energy is 58 meV, and so the Huang–Rhys factor is 12. That makes the band 0.49 eV wide at half its height in the cold, and 0.54 eV at 300 K. The two states' parabolas cross 0.71 eV up, which is the classical barrier to capture without light. Any error in HSE06's gap passes into these energies. Stiff modes rule the phonons' mean energy, so the Huang–Rhys factor is a lower bound. This isn't the light of a transition within Mo's own d or f shells, which wasn't calculated. In our tests in GaN, this method's emission peaks were 0.15 to 0.9 eV too low.", "Where Mo has a partly filled d or f shell, its levels are less sure, since r²SCAN misplaces such a shell. The spin isn't settled, since with three unpaired electrons the charge of −1 lies only about 0.14 eV higher than with one.", "With the Fermi level less than 0.83 eV above the valence-band top its energy is below zero, so it would form until it had pushed the Fermi level back.", "The size correction reaches 4.0 eV, so the energy at a charge of +4 and +3 is less sure. By this method, the last electron at a charge of −1 is bound hardly more deeply, if at all, than one that traps itself in the perfect crystal, which gains 0.30 eV with its self-interaction avoided. So it may belong or pass to the host, and that charge may not be stable. Its structure at a charge of −1 isn't described here, and may differ by bonds that are broken or made. Each charge's spin was chosen at a k-point that splits degenerate levels, and in PBEsol unless another came close there, so a higher one may be the true one. Only the nearest neighbours are listed, so longer bonds may be left out. HSE06 often makes so wide a gap too narrow, by a few tenths of an eV or, in the widest, by over 2 eV, so levels may lie further from one edge or both than is given, and one just inside the true gap may be missed. The edges' error also passes into the formation energies of charged states, and of those with a shallow or localised carrier.", "The remaining notes are on the crystal's structure and ground state.", "Learned potentials relaxed some other structures of this formula and put them higher, and DFT didn't calculate them, so one may still be lower."]}, "run_times": {"this_property": ["Our DFT code, r²SCAN single point, 9 runs: from 7 s (16 atoms, 48 k-points) to 86 s (64 atoms, 1 k-point, spin-polarised, charged cell) on 4 vCPUs, summing to 7.1 min.", "Our DFT code, HSE06 single point with band energies (16 atoms, 36 k-points, bands at 6 k-points): 66 s on 16 vCPUs (AMD EPYC).", "Our DFT code, r²SCAN single point with band energies (16 atoms, 108 k-points, bands at 4 k-points): 15 s on 4 vCPUs (AMD EPYC).", "Our DFT code, r²SCAN DFPT Γ-point phonons, permittivity and Born charges with their ground state (16 atoms, 48 k-points, further k-points of its own for the field's response): 91 s on 4 vCPUs (Intel Xeon 6975P-C).", "pydefect, finite-size charge corrections, 34 runs: 1 to 3 s each on 4 vCPUs (AMD EPYC), summing to 70 s.", "Its runs, timed or not, include those on the perfect crystal, and any on an element, but not those behind its hull of competing phases."]}}